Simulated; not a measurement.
{"formula": "Li8N2Te", "space_group": "I4_1md", "property": "relaxed structure and formation energy", "method": {"name": "r²SCAN", "program": "dft", "known_error": "On compounds other than oxides and halides in our tests, it missed measured formation enthalpies by 0.06 eV per atom and volumes by 1.6% on average. Its competing phases and elements may have used any of our builds. Put on one zero, their energies agreed within 0.13 meV per atom in nine of ten, but about one magnetic run in fifty ended in another state."}, "notes": ["A learned potential took the relaxation's first steps, and DFT finished it. No distortion of lower symmetry was looked for, except any that an order of spins or orbitals brings, so the crystal may be unstable against one.", "The values with spin–orbit coupling rest on a further run, with no atom moved. All the others leave it out.", "The hull is built from a list of measured and predicted phases of these elements, in the same method. Most of those were relaxed by a learned potential and then loosely by DFT, which in a few left the potential's cell as it was.", "A label such as Li1 counts that element's sites, in the structure's order.", "The formation energy is relative to bcc Li, N₂ molecules and trigonal Te.", "Our list of phases has no other structure of this formula, so none was compared.", "The gap in r²SCAN is typically 20 to 30% too narrow, by our tests."], "values": {"formation_energy_eV_per_atom": -0.675, "energy_above_hull_meV_per_atom": 0, "cohesive_energy_eV_per_atom": 2.9, "band_gap_eV": 2.97, "gap_is_direct": false, "least_direct_gap_eV": 3.1, "density_g_per_cm3": 2.68, "volume_Å3_per_atom": 11.9, "magnetic_order": "none", "formation_energy_with_spin_orbit_eV_per_atom": -0.673, "band_gap_with_spin_orbit_eV": 2.93, "least_direct_gap_with_spin_orbit_eV": 3.09, "dimensions_of_bonding": 3, "is_polar": true, "nearest_neighbours_Å": {"Li–N": 1.97, "Li–Te": 2.76}, "neighbours": {"Li1": "2 N at 2.09 Å, 4 Li (2 at 2.18 and 2 at 2.57 Å) and 1 Te at 2.76 Å", "Li2": "2 N at 1.97 Å (155° apart), 10 Li (8 at 2.57 and 2 at 2.62 Å) and 1 Te at 3.18 Å [2 more Te at 3.64 Å]", "Li3": "3 N (2 at 2.08 and 1 at 2.12 Å), 10 Li (4 at 2.17 to 2.21, 4 at 2.57 to 2.74 and 2 at 3.26 Å) and 1 Te at 3.24 Å [LiN₃Te tetrahedron, angles 103 to 118°]", "Li4": "2 N at 2.08 and 2.21 Å, 8 Li (1 at 2.17 and 7 at 2.57 to 2.94 Å) and 2 Te at 2.88 and 2.94 Å [LiN₂Te₂ tetrahedron, angles 98 to 115°]", "N": "9 Li at 1.97 to 2.21 Å", "Te": "12 Li at 2.76 to 3.24 Å"}, "lowest_mixture_of_other_formulas": [{"formula": "Li3N", "space_group": "P6/mmm", "share_of_atoms": 0.727, "formation_energy_eV_per_atom": -0.446, "structure_is_from": "the Materials Project"}, {"formula": "Li2Te", "space_group": "Fm-3m", "share_of_atoms": 0.273, "formation_energy_eV_per_atom": -1.196, "structure_is_from": "the Materials Project"}], "energy_above_that_mixture_meV_per_atom": -25}, "structure": {"cell": {"a": 7.167, "c": 10.191}, "sites": [["Li", "4a", 0, 0, 0], ["Li", "4a", 0, 0, 0.4178], ["Li", "8b", 0, 0.1542, 0.1845], ["Li", "16c", 0.1861, 0.2456, 0.5476], ["N", "8b", 0, 0.269, 0.3759], ["Te", "4a", 0, 0, 0.7296]], "relaxed_in": "r²SCAN", "before_relaxation": {"source": "a calculated one from the Materials Project", "space_group": "I4_1md", "cell": {"a": 7.218, "c": 10.259}, "sites": [["Li", "4a", 0, 0, 0], ["Li", "4a", 0, 0, 0.4185], ["Li", "8b", 0, 0.1546, 0.1857], ["Li", "16c", 0.1865, 0.2445, 0.5492], ["N", "8b", 0, 0.2692, 0.3771], ["Te", "4a", 0, 0, 0.7305]]}}, "notes_on_the_results": {"notes": ["Through their 2 N and 1 Te, Li1 and Li2 each share edges with 4 Li, and corners with 19 Li (Li–N/Te–Li 76 to 180°). Through its 3 N and 1 Te, Li3 shares edges with 7 Li, and corners with 21 Li (Li–N/Te–Li 80 to 144°). Through its 2 N and 2 Te, Li4 shares edges with 7 Li, and corners with 24 Li (Li–N/Te–Li 76 to 154°).", "The relaxed crystal is itself among the listed phases, one from the Materials Project, and the Materials Project or the COD lists a sample in its space group.", "No moments survive from a start with parallel spins.", "The band gap is indirect, from Γ to the zone-boundary point k = (0.5, 0, 0.5). The least direct gap lies at the zone-boundary point k = (0.5, 0, 0.5). Here k is in the reciprocal axes of the conventional cell."]}, "run_times": {"relaxation_and_ground_state": ["r²SCAN single point, 3 runs (22 atoms): from 7 s (3×3×3 k-mesh) to 19 s (75 k-points, spin-polarised) on 4 vCPUs (AMD EPYC), summing to 40 s.", "r²SCAN relaxation (22 atoms, 75 k-points, 5 steps): 9 s on 16 vCPUs (AMD EPYC).", "r²SCAN single point with band energies, 2 runs (22 atoms, 75 k-points): 6 s (bands at 39 k-points) and 7 s (bands at 43 k-points) on 16 vCPUs (AMD EPYC).", "r²SCAN single point with band energies (22 atoms, 75 k-points, bands at 12 k-points): 14 s on 4 vCPUs (AMD EPYC).", "r²SCAN+SOC single point with band energies (22 atoms, 3×3×3 k-mesh, bands at 9 k-points): 8 s on 16 vCPUs (AMD EPYC).", "Together these used 12 vCPU-minutes."]}}